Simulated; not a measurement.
{"formula": "Fe4Zn9", "space_group": "I-43m", "property": "magnetocrystalline anisotropy and orbital moments", "method": {"name": "r²SCAN with spin–orbit coupling, by second variation with a local stand-in for r²SCAN's exchange–correlation kernel in the spins' response", "program": "dft", "known_error": "We haven't tested its orbital moments against measurements."}, "notes": ["Orbital moments are means over a site's atoms, within atomic spheres, in second variation, and positive where parallel to the atom's spin.", "The finest k-mesh has 125 points, with 191 empty bands and a smearing of 0.1 eV.", "An element's sites are numbered as they come in the structure.", "The remaining notes are on the crystal's structure and ground state.", "r²SCAN can give a metal moments that are too large, or that the real one lacks, and can choose the wrong order."], "values": {"anisotropy_constant_MJ_per_m3": null, "spin_magnetisation_T": 0.68, "orbital_moments_μB": {"spins along a": {"Fe1": 0.044, "Fe2": 0.042}}}, "structure": {"cell": {"a": 8.881}, "sites": [["Fe", "8c", 0.1047, 0.1047, 0.1047], ["Fe", "8c", 0.3393, 0.3393, 0.3393], ["Zn", "12e", 0.3568, 0, 0], ["Zn", "24g", 0.1948, 0.1948, 0.5528]], "relaxed_in": "r²SCAN", "starting_structure": "a calculated one from the Materials Project"}, "ground_state": {"method": "r²SCAN", "program": "dft", "energy_above_hull_meV_per_atom": 0, "magnetic_order": "ferromagnetic"}, "notes_on_the_results": {"notes": ["Spin–orbit coupling is added to the collinear state by second variation. In r²SCAN the spin moments within atomic spheres are Fe1 2.90, Fe2 2.51, Zn1 −0.03, Zn2 −0.03 μB.", "The crystal and its order are cubic, so to second order in the coupling no direction is favoured. The fourth-order constant that is left isn't calculated. In a metal it is usually some hundredths of a MJ/m³, but can be much more where an atom has a large orbital moment."]}, "run_times": {"this_property": ["r²SCAN single point with force-theorem magnetic anisotropy (26 atoms, 5×5×5 k-mesh, spin-polarised): 2.4 min on 16 vCPUs (Intel Xeon)."]}}